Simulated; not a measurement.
{"formula": "NaLiPbBr4", "space_group": "Imma", "property": "refractive index and optical absorption", "method": {"name": "r²SCAN+rVV10 by independent particles, moved to HSE06's gap, without excitons, local fields, phonons or spin–orbit coupling", "program": "dft", "known_error": "In our tests on 54 crystals with direct gaps over 1.2 eV, it missed the refractive index measured below the gap by 3% on average, while Abbe numbers were about a quarter too high, and absorption near the edge was often only half the measured."}, "notes": ["If p, d or f levels of Pb form a band edge, spin–orbit coupling mixes them, which can shrink the spread between polarisations.", "The onsets share the error of HSE06's gap. In our tests on ten halides of Tl or Pb, HSE06 without spin–orbit coupling missed the measured gap by 0.3 eV on average, either way.", "In our tests on five halides of Tl or Pb, HSE06's gap with the coupling was 0.4 to 1.0 eV narrower than the measured one.", "Coordinates of k are in the reciprocal axes of the conventional cell.", "The remaining notes are on the crystal's structure and ground state.", "Without spin–orbit coupling, the gap in r²SCAN+rVV10 of a halide of Tl or Pb is typically about 10% too narrow.", "With spin–orbit coupling a gap in r²SCAN+rVV10 is usually too narrow, so it needn't be nearer the real one than the gap without."], "caution": "Some of these results are doubtful; see the notes after them.", "structure": {"cell": {"a": 8.27, "b": 8.545, "c": 11.876}, "sites": [["Na", "4c", 0.25, 0.25, 0.25], ["Li", "4e", 0, 0.25, 0.6416], ["Pb", "4a", 0, 0, 0], ["Br", "8h", 0, 0.007, 0.2526], ["Br", "8i", 0.2398, 0.25, 0.4991]], "relaxed_in": "r²SCAN+rVV10", "starting_structure": "a calculated one from the Alexandria database"}, "values": {"refractive_index_at_long_wavelengths": 1.94, "electronic_permittivity": 3.75, "refractive_index_at_589_nm": 2.0, "refractive_index_at_589_nm_by_polarisation": {"along a": 1.99, "along b": 2.0, "along c": 2.02}, "birefringence_at_long_wavelengths": 0.019, "birefringence_at_589_nm": 0.023, "abbe_number": 19, "onset_of_direct_absorption_at_1_per_μm_eV": 4.29, "onset_above_band_gap_eV": 0.27, "onset_of_direct_absorption_at_10_per_μm_eV": 4.5, "direct_absorption_at_589_nm_per_μm": 0, "efficiency_of_an_ideal_solar_cell_0.5_μm_thick_by_direct_absorption_percent": 0.0}, "ground_state": {"method": "r²SCAN+rVV10", "program": "dft", "energy_above_hull_meV_per_atom": 33, "magnetic_order": "none"}, "notes_on_the_results": {"notes": ["Every transition is moved up by 0.47 eV, which makes the least direct gap 4.27 eV, as in HSE06. The band gap in HSE06 is 4.02 eV, and without phonons nothing is absorbed between the two.", "The transition across r²SCAN+rVV10's least direct gap, at the zone-boundary point k = (0.5, 0, 0.5), is allowed: its Kane energy 2|p|²/m is 1.43 eV, as a mean over polarisations (2.6 along a, 0.00 along b and 1.7 along c).", "Some polarisation reaches 1 per μm at 4.27 eV, and at 4.36 eV all of them do, a spread of 0.08 eV. By axis, it is first reached at 4.27 eV along a, 4.36 eV along b and 4.29 eV along c.", "Up to 11 eV, the mean ε₂, smoothed by 0.1 eV, has a peak of 8.7 at 5.6 eV.", "Spin–orbit coupling, which is left out, narrows the least direct gap by 0.54 eV, and may move the onsets by as much."]}, "run_times": {"this_property": ["HSE06 single point with band energies (14 atoms, 16 k-points, bands at 3 k-points): 14 s on 16 vCPUs (Intel Xeon).", "r²SCAN+rVV10 single point with independent-particle optics (14 atoms, 48 k-points, 128 bands, k·p interpolation between the k-points): 63 s on 4 vCPUs (Intel Xeon).", "r²SCAN+rVV10 single point with independent-particle optics (14 atoms, 48 k-points, 1 k-point for the optics, 36 empty bands): 32 s on 4 vCPUs (Intel Xeon).", "Together these used 10 vCPU-minutes."]}}